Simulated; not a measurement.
{"formula": "CsNaCeO3", "space_group": "P2_1/m", "property": "band gap", "method": {"name": "HSE06, without phonons or spin–orbit coupling, but for the values that name the coupling", "program": "dft", "known_error": "In our three tests on gaps that end in an empty f level, HSE06 without spin–orbit coupling lay 0 to 1.1 eV above the measured optical gap."}, "notes": ["HSE06's band edges were sought on its k-mesh, at points where the ground state's bands lie at or near their edges, and where its own levels pointed to a narrower gap. So a place that symmetry doesn't fix is usually taken from those bands, and is only rough.", "The change that spin–orbit coupling makes to the gap is from HSE06 made self-consistent with it.", "Coordinates of k are in the reciprocal axes of the conventional cell."], "structure": {"cell": {"a": 7.28, "b": 3.672, "c": 9.654, "beta": 108.87}, "sites": [["Cs", "2e", 0.1346, 0.25, 0.1886], ["Na", "2e", 0.8403, 0.25, 0.451], ["Ce", "2e", 0.3742, 0.25, 0.8329], ["O", "2e", 0.0894, 0.25, 0.6737], ["O", "2e", 0.5498, 0.25, 0.2716], ["O", "2e", 0.6718, 0.25, 0.0209]], "relaxed_in": "r²SCAN", "starting_structure": "a calculated one from the Alexandria database"}, "values": {"band_gap_eV": 4.17, "gap_type": "indirect, but nearly direct", "valence_top_at": "near k = (0, 0.11, 0.5)", "conduction_bottom_at": "zone-boundary point k = (0.5, 0, 0)", "least_direct_gap_eV": 4.2, "least_direct_gap_at": "near k = (0, 0.11, 0.5)", "band_gap_with_spin_orbit_eV": 4.04, "gap_type_with_spin_orbit": "indirect", "valence_top_with_spin_orbit_at": "zone-boundary point k = (0, 0, 0.5)", "conduction_bottom_with_spin_orbit_at": "near k = (0.33, 0.4, −0.33)", "least_direct_gap_with_spin_orbit_eV": 4.08}, "ground_state": {"method": "r²SCAN", "program": "dft", "energy_above_hull_meV_per_atom": 60, "band_gap_eV": 2.51, "magnetic_order": "none"}, "run_times": {"this_property": ["HSE06 single point with band energies, 2 runs (12 atoms, bands at 8 k-points): 96 s (30 k-points) and 2.5 min (50 k-points) on 16 vCPUs (Intel Xeon).", "r²SCAN+SOC single point with band energies (12 atoms, 30 k-points, with a search for the band edges over many further k-points): 15 s on 16 vCPUs (Intel Xeon).", "HSE06+SOC single point with band energies (12 atoms, 30 k-points, bands at 4 k-points): 5.6 min on 16 vCPUs (AMD EPYC).", "Together these used 2.7 vCPU-hours."]}}